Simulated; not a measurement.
{"series": "Core levels after a step on bare Al(111): WCl₅ loses one Cl after another, the first as it arrives from the gas", "what_changes": "the number of ligands already lost", "about": "These values are gathered from the members' own records, and the series may have further members that aren't given here. A pair of members is compared in the methods that have both. The methods disagree on it if two put it in opposite orders, each by more than any stated margin, and it's otherwise too close to tell if one is within that margin. Signs are counted likewise. A percentage is null where the mean size is within the margin. Agreement between methods doesn't show that they're right.", "quantities": [{"quantity": "W 4f7/2 binding energy from the Fermi level, in eV", "methods_and_checks": ["Plane-wave PAW DFT in VASP 6.6.1, as the difference of total energies with and without a core hole, corrected on a surface for the hole's periodic images. Each functional takes the same structure, which r²SCAN+rVV10 in our DFT code relaxed, mostly from a learned potential's proposal. Each element's binding energies are tied to one measured line, so the functionals' agreement on their size shows little, and it's their changes between members that test them. The runs have a frozen core, and on our test molecules r²SCAN's 2p shifts of Al, Si, P and S were on average 6 to 7% larger than all-electron PySCF's, by up to 0.6 eV, and some metals' were off by as large a share or more. A small shift whose initial- and final-state parts nearly cancel can be off by a larger one. A member with unlike atoms of an element gives the sort that its note names. Unless the quantity names an element, that atom can be of another element from one member to the next, as the one that binds comes first. Outside metals each face has its own zero, its vacuum level, so a change of binding energy between faces includes that of their potentials, and spectra wouldn't show it as it stands. Members can differ in their site and coverage, and their own records have the known errors."], "members": [{"member": "0", "note": "4f7/2 of W in Cl4W, bonded to 4 Cl, and to 4 Al of the surface; its own record has a doubt; its sort is unchecked against measurements", "r²SCAN": 31.57, "RPBE": 31.55, "PBEsol": 31.52}, {"member": "1", "note": "4f7/2 of W in Cl3W, bonded to 3 Cl, and to 6 Al of the surface; its sort is unchecked against measurements", "r²SCAN": 30.73, "RPBE": 30.79, "PBEsol": 30.79}], "agreement": {"margin": 0.1, "all methods": {"on_each_member's_sign": {"agree": 2, "disagree": 0}, "on_each_pair's_order": {"agree": 1, "disagree": 0}}, "RPBE against r²SCAN": {"on_each_member's_sign": {"agree": 2, "disagree": 0}, "on_each_pair's_order": {"agree": 1, "disagree": 0}, "mean_difference": 0.02, "mean_absolute_difference_as_percent_of_the_mean_size": 0.1, "mean_absolute_difference_in_changes_between_members_as_percent_of_their_mean_size": 9.5}, "PBEsol against r²SCAN": {"on_each_member's_sign": {"agree": 2, "disagree": 0}, "on_each_pair's_order": {"agree": 1, "disagree": 0}, "mean_difference": 0.005, "mean_absolute_difference_as_percent_of_the_mean_size": 0.2, "mean_absolute_difference_in_changes_between_members_as_percent_of_their_mean_size": 13.1}}}, {"quantity": "Cl 2p3/2 binding energy from the Fermi level, in eV", "methods_and_checks": ["Plane-wave PAW DFT in VASP 6.6.1, as the difference of total energies with and without a core hole, corrected on a surface for the hole's periodic images. Each functional takes the same structure, which r²SCAN+rVV10 in our DFT code relaxed, mostly from a learned potential's proposal. Each element's binding energies are tied to one measured line, so the functionals' agreement on their size shows little, and it's their changes between members that test them. The runs have a frozen core, and on our test molecules r²SCAN's 2p shifts of Al, Si, P and S were on average 6 to 7% larger than all-electron PySCF's, by up to 0.6 eV, and some metals' were off by as large a share or more. A small shift whose initial- and final-state parts nearly cancel can be off by a larger one. A member with unlike atoms of an element gives the sort that its note names. Unless the quantity names an element, that atom can be of another element from one member to the next, as the one that binds comes first. Outside metals each face has its own zero, its vacuum level, so a change of binding energy between faces includes that of their potentials, and spectra wouldn't show it as it stands. Members can differ in their site and coverage, and their own records have the known errors."], "members": [{"member": "0", "note": "2p3/2 of Cl, bonded to Al of the surface; its sort is unchecked against measurements", "r²SCAN": 197.99, "RPBE": 198.05, "PBEsol": 198.11}, {"member": "1", "note": "2p3/2 of Cl, bonded to 2 Al of the surface; its sort is unchecked against measurements", "r²SCAN": 199.1, "RPBE": 199.08, "PBEsol": 199.12}], "agreement": {"margin": 0.1, "all methods": {"on_each_member's_sign": {"agree": 2, "disagree": 0}, "on_each_pair's_order": {"agree": 1, "disagree": 0}}, "RPBE against r²SCAN": {"on_each_member's_sign": {"agree": 2, "disagree": 0}, "on_each_pair's_order": {"agree": 1, "disagree": 0}, "mean_difference": 0.02, "mean_absolute_difference_as_percent_of_the_mean_size": 0.0, "mean_absolute_difference_in_changes_between_members_as_percent_of_their_mean_size": 7.2}, "PBEsol against r²SCAN": {"on_each_member's_sign": {"agree": 2, "disagree": 0}, "on_each_pair's_order": {"agree": 1, "disagree": 0}, "mean_difference": 0.07, "mean_absolute_difference_as_percent_of_the_mean_size": 0.0, "mean_absolute_difference_in_changes_between_members_as_percent_of_their_mean_size": 9.0}}}, {"quantity": "shift from the substrate's own line, of a surface atom that the species has changed, in eV", "methods_and_checks": ["Plane-wave PAW DFT in VASP 6.6.1, as the difference of total energies with and without a core hole, corrected on a surface for the hole's periodic images. Each functional takes the same structure, which r²SCAN+rVV10 in our DFT code relaxed, mostly from a learned potential's proposal. Each element's binding energies are tied to one measured line, so the functionals' agreement on their size shows little, and it's their changes between members that test them. The runs have a frozen core, and on our test molecules r²SCAN's 2p shifts of Al, Si, P and S were on average 6 to 7% larger than all-electron PySCF's, by up to 0.6 eV, and some metals' were off by as large a share or more. A small shift whose initial- and final-state parts nearly cancel can be off by a larger one. A member with unlike atoms of an element gives the sort that its note names. Unless the quantity names an element, that atom can be of another element from one member to the next, as the one that binds comes first. Outside metals each face has its own zero, its vacuum level, so a change of binding energy between faces includes that of their potentials, and spectra wouldn't show it as it stands. Members can differ in their site and coverage, and their own records have the known errors."], "members": [{"member": "0", "note": "2p3/2 of surface Al bonded to 6 Al, and to Cl of the species; its sort is unchecked against measurements", "r²SCAN": 0.36, "RPBE": 0.38, "PBEsol": 0.38}, {"member": "1", "note": "2p3/2 of surface Al bonded to 3 Al, and to 2 Cl and W of the species; its sort is unchecked against measurements", "r²SCAN": 0.65, "RPBE": 0.66, "PBEsol": 0.66}], "agreement": {"margin": 0.1, "all methods": {"on_each_member's_sign": {"agree": 2, "disagree": 0}, "on_each_pair's_order": {"agree": 1, "disagree": 0}}, "RPBE against r²SCAN": {"on_each_member's_sign": {"agree": 2, "disagree": 0}, "on_each_pair's_order": {"agree": 1, "disagree": 0}, "mean_difference": 0.015, "mean_absolute_difference_as_percent_of_the_mean_size": 3.0, "mean_absolute_difference_in_changes_between_members_as_percent_of_their_mean_size": 3.4}, "PBEsol against r²SCAN": {"on_each_member's_sign": {"agree": 2, "disagree": 0}, "on_each_pair's_order": {"agree": 1, "disagree": 0}, "mean_difference": 0.015, "mean_absolute_difference_as_percent_of_the_mean_size": 3.0, "mean_absolute_difference_in_changes_between_members_as_percent_of_their_mean_size": 3.4}}}]}